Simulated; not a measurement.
{"formula": "LaCoGa", "space_group": "C2/m", "property": "magnetic ground state among collinear orders", "method": {"name": "r²SCAN", "program": "dft", "known_error": "On metals of V to Ni other than oxides and halides in our tests, it told rightly whether a magnet has a net moment or is an antiferromagnet in 82 of 96, made strong magnets' net moments 14% too large on average, and gave moments to 13 of 22 that have no magnetic order. Its competing phases and elements may have used any of our builds. Put on one zero, their energies agreed within 0.13 meV per atom in nine of ten, but about one magnetic run in fifty ended in another state."}, "notes": ["The moments are spins alone, and a site's is that within a sphere whose radius is about 0.4 of its atom's shortest bond.", "r²SCAN puts the magnetic metals Cr, Fe and Co too low in energy beside many of their compounds, so one that has been made can seem unstable, most of all where that element is among its competing phases.", "Plain r²SCAN's moments in the antiferromagnetic metals that we tested were about right where the measured ones are large, but 1 to 2 μB too high where those are about 2 μB or less. Plain r²SCAN also gives moments, small or large, to many metals that have no magnetic order."], "caution": "Some of these results are doubtful; see the notes after them.", "structure": {"cell": {"a": 11.251, "b": 4.371, "c": 4.992, "beta": 102.22}, "sites": [["La", "4i", 0.1248, 0, 0.3194], ["Co", "4i", 0.1957, 0, 0.8866], ["Ga", "4i", 0.4038, 0, 0.1722]], "relaxed_in": "r²SCAN", "starting_structure": "a calculated one from the Alexandria database"}, "values": {"magnetic_order": "antiferromagnetic", "kind_of_order_is_decided_in_this_method": false, "net_moment_μB_per_formula_unit": 0.0, "site_moments_μB": {"Co": [0.2, -0.2]}, "list_of_orders": [{"order": "the ground state's order (spins opposed in all of the Co–Co pairs at 4.77 Å)", "energy_meV_per_magnetic_atom": -0.7}, {"order": "no moments", "energy_meV_per_magnetic_atom": 0}]}, "ground_state": {"method": "r²SCAN", "program": "dft", "energy_above_hull_meV_per_atom": 57}, "notes_on_the_results": {"notes": ["By their coarse meshes of k-points, the list's energies can be several meV off.", "Learned potentials relaxed some other structures of this formula and put them higher, and DFT didn't calculate them, so one may still be lower.", "The magnetic order is undecided, since the lowest states are too close to rank with confidence. The values are for one of them. Spins are parallel out to 4.37 Å, and opposed in all of the Co–Co pairs at 4.77 Å and in all at 4.81 Å. DFT often gives a metal weak moments that the real one lacks, so this one's may not be real.", "This is the lowest state found from 13 collinear starts. The list's distances and energies, per Co, are from rougher runs with fewer k-points, on the structure relaxed from parallel spins. With the full k-points, and relaxed only where that promised a gain, this state lies 0.6 meV per Co below the state without moments. Relaxing this order promised next to no gain, so its structure is the one to which the parallel start relaxed."]}}